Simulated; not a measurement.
{"formula": "Al5C3N", "space_group": "P6_3mc", "property": "point defect", "of": {"defect": "interstitial N"}, "method": {"name": "HSE06 supercell at one k-point, with the atoms held where r²SCAN left them after a search in PBEsol, and corrected for its size", "program": "VASP 6.6.1, with our DFT code for the band gap and the permittivities, and pydefect 0.10.1 for the correction", "known_error": "This sort of defect wasn't checked systematically, but donors' levels deeper than 0.1 eV were 0.3 eV from measured ones on average, and anion vacancies' 0.5 eV; it binds localised holes less deeply than our study in r²SCAN, by up to 2 eV in the widest gaps."}, "notes": ["Charges from −1 to −3 were calculated, in a supercell of 126 atoms whose images lie 8.7 Å apart. There, at one mean-value k-point, away from Γ, VASP relaxed nine defect structures with PBEsol, and then, with r²SCAN, the best at each charge that the defect held. A relaxation stops, often at its first step in the second functional, once it is predicted to gain under 4 meV more in the first or 8 meV in the second, and that gain is counted. One that runs out of steps may have up to 50 meV left. The size correction (after Kumagai and Oba) uses a static permittivity of 13.8 to 14.4 by axis.", "Only its likeliest places were calculated, so a lower one may have been missed. Only the nearest neighbours are listed, so longer bonds may be left out.", "The remaining notes are on the crystal's structure and ground state.", "A real form can lie above another if it is made at high pressure or temperature. DFT can also misrank two forms, as r²SCAN puts rutile above anatase, and hcp Co above bcc.", "The gap in r²SCAN is typically 20 to 30% too narrow, by our tests."], "caution": "Some of these results are doubtful; see the notes after them.", "values": {"host_band_gap_eV": 1.63, "stable_charges": [0, -1], "further_charges_may_be_stable": true, "transition_levels": [{"charges": "0/-1", "above_valence_band_eV": null, "below_conduction_band_eV": null}]}, "structure": {"cell": {"a": 3.289, "c": 21.682}, "sites": [["Al", "2a", 0, 0, 0], ["Al", "2a", 0, 0, 0.1883], ["Al", "2b", "1/3", "2/3", 0.0846], ["Al", "2b", "1/3", "2/3", 0.3028], ["Al", "2b", "1/3", "2/3", 0.8946], ["C", "2a", 0, 0, 0.0985], ["C", "2a", 0, 0, 0.3455], ["C", "2b", "1/3", "2/3", 0.9817], ["N", "2b", "1/3", "2/3", 0.218]], "relaxed_in": "r²SCAN", "starting_structure": "a measured one from the Crystallography Open Database"}, "ground_state": {"method": "r²SCAN", "program": "our DFT code", "energy_above_hull_meV_per_atom": 55, "magnetic_order": "none"}, "notes_on_the_results": {"notes": ["VASP then ran HSE06 on two of the defect's structures and on the perfect cell, with the atoms held. Those are the states that were stable in r²SCAN or might become so, and the hybrid hasn't tested any other charge. The valence-band top is the perfect cell's highest level, moved by r²SCAN's step from its k-point to the true top, and the gap of 1.6 eV is HSE06's by our DFT code.", "As the Fermi level rises through the gap, the defect's charge goes from 0 to −1. (0/−1) isn't settled: at a charge of 0, the study in r²SCAN, with self-interaction taken out, traps its hole, and the hybrid binds it less than that study does, and by under 0.6 eV if at all, on a structure from that study. It isn't known whether the defect can turn positive.", "Counting from the valence-band top, the study from r²SCAN's energies, in the same gap, has (0/−1) at 0.45 eV. That study's energy at a charge of 0 isn't plain r²SCAN's, whose self-interaction tends to spread a carrier. The trapped hole's energy is taken from its orbital, as calculated in the same structure without that carrier.", "At a charge of −1, it has 1 C at 1.48 Å.", "With self-interaction taken out, the study in r²SCAN traps a hole 0.45 eV from the valence-band top, at a charge of 0. Methods can differ by half an eV or more on such a carrier, even on one structure.", "These further numbers aren't settled. A state at a charge of 0 isn't counted, since a carrier is bound less than in r²SCAN with its self-interaction taken out. If it is counted, then by HSE06's own states, at 0 and −1, (0/−1) lies 0.29 eV above the valence-band top.", "No starting structure put a second hole into the first one's distortion, so a state with two may lie lower than any here, which would deepen its level or add one.", "The remaining notes are on the crystal's structure and ground state.", "Another structure of this formula, one from the Materials Project in space group P6_3/mmc, lies 9 meV per atom below the crystal."]}, "run_times": {"this_property": ["Our DFT code, r²SCAN single point (18 atoms, 98 k-points): 10 s on 4 vCPUs (AMD EPYC).", "Our DFT code, HSE06 single point (18 atoms, 128 k-points): 36 s on 16 vCPUs (AMD EPYC).", "Our DFT code, r²SCAN single point with band energies (18 atoms, 162 k-points, bands at 4 k-points): 32 s on 4 vCPUs (Intel Xeon).", "Our DFT code, r²SCAN DFPT Γ-point phonons, permittivity and Born charges with their ground state (18 atoms, 128 k-points, further k-points of its own for the field's response): 39 s on 16 vCPUs (AMD EPYC).", "pydefect, finite-size charge corrections, 16 runs: 2 to 7 s each on 4 vCPUs (AMD EPYC), summing to 54 s.", "Its runs, timed or not, include those on the perfect crystal, and the semilocal search for the defect's structures."]}}